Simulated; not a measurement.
{"formula": "Mg2OsH6", "space_group": "Fm-3m", "property": "Mössbauer parameters", "of": {"nucleus": "189Os"}, "method": {"name": "r²SCAN", "program": "dft", "known_error": "In our tests its isomer shifts missed 5 measured ones by 0.18 mm/s on average, of a range of 5.3."}, "notes": ["The parameters are for atoms at rest. They are calculated with harder PAW data than usual. Velocities are for the γ ray of 36.2 keV.", "The isomer shift is against a source of ¹⁸⁹Ir, from the density at the nucleus by a straight line that is fitted to the measured shifts of 5 sites. So few sites, none of them in an alloy, make the known error itself unsure, and three of them are complex ions, which we calculated in salts of our own choice.", "The values leave out spin–orbit coupling.", "The remaining notes are on the crystal's structure and ground state.", "The gap in r²SCAN is typically 20 to 30% too narrow, by our tests.", "With spin–orbit coupling a gap in r²SCAN is usually too narrow, so it needn't be nearer the real one than the gap without."], "structure": {"cell": {"a": 6.644}, "sites": [["Mg", "8c", 0.25, 0.25, 0.25], ["Os", "4a", 0, 0, 0], ["H", "24e", 0.2534, 0, 0]], "relaxed_in": "r²SCAN", "starting_structure": "a calculated one from the Materials Project"}, "values": {"sites": {"Os": {"isomer_shift_mm_per_s": -0.03, "quadrupole_coupling_mm_per_s": 0}}}, "ground_state": {"method": "r²SCAN", "program": "dft", "energy_above_hull_meV_per_atom": 0, "magnetic_order": "none"}, "notes_on_the_results": {"notes": ["By Löwdin's projections, Os's d orbitals hold 7.66 electrons. These counts move charge from anions to cations, so they compare only between sites with like neighbours, and to about 0.03 electron."]}, "run_times": {"this_property": ["r²SCAN single point with electric field gradients (9 atoms, 8×8×8 k-mesh, 800 eV cutoff): 4 s on 4 vCPUs (AMD EPYC).", "r²SCAN single point (9 atoms, 8×8×8 k-mesh): 3 s on 4 vCPUs (AMD EPYC).", "Together these used 28 vCPU-seconds."]}}